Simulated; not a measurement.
{"formula": "Ca3SnO", "space_group": "Pm-3m", "property": "Seebeck coefficient against doping and temperature", "of": {"carriers": "electrons"}, "method": {"name": "Boltzmann equation at a constant relaxation time, on r²SCAN's bands with spin–orbit coupling", "program": "The DFT code and BoltzTraP2 26.3.1", "known_error": "In our tests on six undoped semimetals at 300 K, it had the wrong sign in four, and missed the measured coefficients by 9 to 177 μV/K. In our tests on 18 doped crystals with gaps under 1 eV in r²SCAN, it missed 76 measured coefficients by 24 μV/K in the median, and nine in ten by under 100."}, "notes": ["Each mass is that of one parabolic band with as many electrons and the same conductivity or Seebeck coefficient. Those are of the electrons alone, and count the undoped crystal's own among them.", "While one sign of carrier conducts, the coefficient depends on how the relaxation time changes with energy, and not on its length. The second set of values has scattering in proportion to the density of states, which in doped crystals missed measurements by more, nearly always falling short, and sometimes had the wrong sign.", "The highest power factor is sought among the dopings of 10¹⁷ to 10²¹ per cm³ that give the coefficient the carriers' own sign, and leave the Fermi level within 0.5 eV of the gap.", "Doping only moves the Fermi level in the static crystal's bands, which is crude at 10²¹ per cm³. Phonon drag and polarons are left out, and whether the crystal can be so doped or so heated isn't calculated.", "The remaining notes are on the crystal's structure and ground state.", "With spin–orbit coupling a gap in r²SCAN is usually too narrow, so it needn't be nearer the real one than the gap without."], "caution": "Some of these results are doubtful; see the notes after them.", "values": {"net_doping_per_cm3": [1e+18, 1e+19, 1e+20, 1e+21], "seebeck_coefficient_microvolt_per_K": {"300 K": [-109, -118, -50, null], "600 K": [-29, -126, -97, null], "900 K": [-4, -56, -130, null]}, "seebeck_coefficient_with_scattering_by_density_of_states_microvolt_per_K": {"300 K": [-4, -26, -2, null], "600 K": [19, -5, -7, null], "900 K": [21, 14, -9, null]}, "conductivity_over_relaxation_time_1e18_per_ohm_m_s": {"300 K": [0.73, 2.7, 12, null], "600 K": [2.0, 2.6, 11, null], "900 K": [3.9, 4.1, 10, null]}, "undoped_seebeck_coefficient_microvolt_per_K": {"300 K": -26, "600 K": -12, "900 K": 2}, "undoped_seebeck_coefficient_with_scattering_by_density_of_states_microvolt_per_K": {"300 K": 29, "600 K": 22, "900 K": 21}, "undoped_conductivity_over_relaxation_time_1e18_per_ohm_m_s": {"300 K": 0.64, "600 K": 2.0, "900 K": 3.9}, "undoped_carriers_of_each_sign_per_cm3": {"300 K": 8.4e+17, "600 K": 4.7e+18, "900 K": 1.3e+19}, "fermi_level_above_the_conduction_band_bottom_eV": {"300 K": [0.0, 0.06, 0.21, null], "600 K": [-0.03, 0.02, 0.19, null], "900 K": [-0.04, -0.01, 0.16, null]}, "conductivity_mass_in_electron_masses": {"300 K": [0.077, 0.11, 0.23, null], "600 K": [0.14, 0.15, 0.25, null], "900 K": [0.21, 0.21, 0.28, null]}, "seebeck_mass_in_electron_masses": {"300 K": [0.18, 0.21, 0.36, null], "600 K": [0.26, 0.27, 0.38, null], "900 K": [0.34, 0.34, 0.41, null]}, "highest_power_factor_over_relaxation_time_1e10_W_per_m_K2_s": {"300 K": 3.8, "600 K": 11, "900 K": 20}, "doping_at_that_power_factor_per_cm3": {"300 K": 1e+19, "600 K": 8e+19, "900 K": 2e+20}, "seebeck_coefficient_at_that_power_factor_microvolt_per_K": {"300 K": -112, "600 K": -104, "900 K": -103}, "gap_of_these_bands_eV": 0.02}, "structure": {"cell": {"a": 4.817}, "sites": [["Ca", "3c", 0, 0.5, 0.5], ["Sn", "1a", 0, 0, 0], ["O", "1b", 0.5, 0.5, 0.5]], "relaxed_in": "r²SCAN", "starting_structure": "a measured one from the Crystallography Open Database"}, "ground_state": {"method": "r²SCAN", "program": "dft", "energy_above_hull_meV_per_atom": 0, "magnetic_order": "none"}, "notes_on_the_results": {"notes": ["The undoped crystal's own electrons and holes change the coefficient by 10 μV/K or more up to 10¹⁸ per cm³ at 300 K, up to 10¹⁹ at 600 K and up to 10²⁰ at 900 K, and the second set's often at heavier doping and lower temperature too. Those values hang on the gap, and on giving electrons and holes the same relaxation time. r²SCAN usually makes a gap too narrow. HSE06 gives these bands a gap of 0.23 eV.", "The bands have a gap of 0.02 eV, against a gap of 0.14 eV without spin–orbit coupling. A narrow gap or an overlap can change much with the method, and these results with it.", "Within 0.3 eV of their bottom, the conduction bands have minima at Γ (one valley, shared by 2 bands).", "The sums count the calculated bands' states within 1.2 eV of the band edges, with BoltzTraP2's limit on the Fermi function's argument (fd._FD_XMAX) set to 60. For the second set, our script finds the mean squared velocity at each energy in bins of 0.005 meV, on up to eight randomly shifted k-meshes.", "BoltzTraP2 interpolated the bands from 84 k-points that symmetry leaves distinct, and misses further points near the edges by about 5 meV. As a check, the sums were repeated with those further points in the interpolation, and on a coarser mesh of the interpolated bands, each time with other random shifts. That changes the given tables of Seebeck coefficients and conductivities by 8% or less, with a coefficient's size taken as at least 86 μV/K and at most 500.", "The undoped values hang on the gap, and the coefficient above all on the assumption that electrons and holes have the same relaxation time. At 300 and 600 K the two sets disagree even in its sign, so the bands alone don't settle it.", "A null Seebeck coefficient at one doping is where the Fermi level would lie over 0.5 eV beyond the gap, which wasn't calculated.", "The remaining notes are on the crystal's structure and ground state.", "In r²SCAN, a gap as narrow as this crystal's is often half the real one, or less."]}, "run_times": {"this_property": ["r²SCAN+SOC single point with band energies, 4 runs (5 atoms, 256 k-points): from 11 s (bands at 17 k-points) to 20 s (bands at 28 k-points) on 4 vCPUs (AMD EPYC), summing to 65 s.", "BoltzTraP2, band interpolation and Boltzmann transport, 3 runs (5 atoms, 8 bands): from 24 s (108 irreducible k-points) to 49 s (84 irreducible k-points) on 4 vCPUs (AMD EPYC), summing to 1.7 min.", "BoltzTraP2, band interpolation and search for valleys (5 atoms, 8 bands, 84 irreducible k-points): 11 s on 4 vCPUs (Intel Xeon).", "Together these used 12 vCPU-minutes."]}}